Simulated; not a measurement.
{"material": "amorphous SiO₂/largely crystalline HfO₂ with an oxide layer of Te, at 10.9×10¹⁴ cations/cm²", "family": "thinner and thicker dipole layers between amorphous silica and largely crystalline hafnia", "design": {"dopant": "Te", "codopant": null, "share": 50, "cations": 12}, "added_cations_1e14_per_cm2": {"Te": 10.88}, "method": "Learned potentials made this structure. NEP89 quenched the two films, and PET-MAD relaxed them, and then, with every mass set to 25 u, melted the middle of the stack at 5000 K, held it at 3200 K for 4.5 ps, cooled it to 1400 K in 9 ps and then to 100 K, and relaxed it. r²SCAN at 500 eV (PAW, Γ point, dipole correction) then relaxed it for up to 12 steps, towards 0.12 eV/Å. Atoms tagged 0 stayed where the potentials put them, and those tagged 2 moved as one body. The undoped stacks' and crystalline oxides' values were calculated beforehand in the DFT code, with the same PAW files. A threshold shift is the vacuum step of a blank, which is the same stack with a layer of HfO₂, less this stack's. The blank's layer has as many cations as this one. What HSE06 adds to the blank is taken from a blank with eight. No cell was tested for whether bonds still join the silica to the hafnia.", "check_against_measurements": "At this dose the method failed its check. With La, Al and Y, mean shifts from the blank were 0.37 V off, where predicting no shift gives 0.29, though the three came out in the measured order. From the stack with no layer, which wasn't the check's zero, they were 0.20 V off. The measured values were interpolated or scaled from other doses, and the other elements and quantities are unchecked at this one. No measured shift was compared for Te.", "limits": "There is no silicon channel, gate metal or fixed charge, and the layer was put at the interface by hand. The potentials have no explicit long-range electrostatics. PET-MAD's energies favour large dipoles more than r²SCAN's do, so it probably exaggerates differences between layers. The slab's free faces can set its gap. The melt's height is fixed by an assumed volume for each oxide, which the added thickness mostly repeats.", "note": "This is one small glass. Its step scatters from glass to glass by 0.6 to 1.2 V, depending on the layer, so only the mean of many is a prediction. A state's shares are as the DFT code divides it among the atoms, and another division would give other shares.", "zero_of_the_shifts": "The blank only adds HfO₂ to HfO₂, which should shift nothing, yet its vacuum step lies 0.41 ± 0.05 V from that of the stack with no layer, for an unknown cause. So the zero of these shifts is unsure by about that much, and those from the blank were mostly more negative than the measured ones.", "threshold_shift_of_all_cells_V": {"mean": -0.941, "standard_error": 0.08, "cells": 128, "mean_from_the_stack_with_no_layer": -0.531}, "r2SCAN": {"vacuum_step_hafnia_less_silica_eV": -2.049, "slab_gap_eV": 3.485, "highest_filled_state_shares": {"Si": 0.02, "O": 0.69, "Hf": 0.01, "Te": 0.29}, "lowest_empty_state_shares": {"Si": 0.01, "O": 0.43, "Hf": 0.05, "Te": 0.5}, "threshold_shift_V": 0.113, "largest_force_left_eV_per_angstrom": 0.116, "dopants": {"Te": {"effective_coordination_number": 3.49, "oxygen_bond_angstrom": 1.939, "share_of_its_oxygens_on_Si": 0.41, "share_of_its_oxygens_on_Hf": 0.41}}, "Si_O_Si_bridges": 38, "oxygens_on_one_Si": 20, "O_O_bonds": 0}, "structure_from_the_learned_potentials": {"cell_angstrom": [10.5, 10.5, 32.0], "elements": "Si O Si Si Si O O Si O O Si O O O O O Si O Si O O O O Si O Si Si O O O O Si O O O Si Si Si O O O Si Si Si Si O Si O O O O O O Si O O Si O O O O O O O O O Si O O Si O O Hf Hf O O O O Hf O Hf O O O O O O O Hf O O O O Hf Hf O O O Hf Hf O O Hf Hf O O O Hf O O O O O O O Hf Hf O Hf O O O O O O O O Hf O Hf O Hf Hf O O Hf O Hf O Hf O Hf Hf O O Te O O Te O O O O O O Te Te O O O Te Te O O Te O Te O O O Te Te O O O O O Te Te O", "tags": "000101000001100001110101011000110100001110110110101011000011010011101011212221211122111211212222122122212211221122212211112211121211211221221111111111111111111111111111111111111111", "positions_angstrom": [[4.517, 4.554, 6.281], [3.075, 4.313, 6.975], [4.161, 9.939, 6.298], [3.36, 7.586, 16.104], [8.043, 7.101, 6.364], [4.314, 0.648, 10.322], [4.951, 3.144, 5.625], [3.866, 0.668, 8.779], [1.1, 3.578, 8.641], [8.564, 9.489, 8.73], [5.426, 1.963, 6.642], [1.907, 0.596, 11.431], [0.335, 9.822, 13.156], [9.339, 2.092, 8.37], [1.422, 2.11, 6.534], [8.844, 5.83, 5.768], [1.598, 0.598, 7.115], [7.064, 5.949, 11.866], [4.668, 8.55, 13.304], [2.611, 1.33, 14.251], [9.036, 8.365, 6.426], [1.88, 5.372, 12.641], [6.899, 2.22, 7.207], [2.368, 9.698, 18.27], [2.257, 0.732, 8.593], [3.164, 4.357, 12.456], [8.817, 9.113, 10.258], [7.51, 6.721, 7.862], [4.508, 1.939, 7.996], [8.569, 0.456, 6.473], [9.775, 5.959, 12.23], [8.438, 6.82, 11.948], [5.689, 4.797, 7.388], [9.857, 3.609, 10.559], [2.621, 10.382, 6.079], [6.006, 6.187, 8.16], [9.541, 4.578, 6.483], [8.461, 1.982, 6.988], [4.5, 5.035, 11.837], [7.856, 0.203, 17.888], [10.313, 9.626, 10.647], [9.264, 9.726, 7.262], [0.338, 5.202, 13.158], [0.153, 5.227, 20.496], [1.624, 3.633, 7.088], [3.626, 9.666, 12.798], [0.412, 0.135, 11.744], [5.227, 0.574, 5.827], [3.608, 3.945, 14.012], [0.638, 4.596, 6.224], [0.021, 3.615, 13.068], [5.017, 7.252, 7.44], [8.332, 7.96, 13.074], [5.54, 6.189, 11.36], [9.304, 4.631, 8.117], [4.519, 5.859, 5.29], [5.155, 7.275, 5.813], [0.322, 10.137, 7.307], [4.125, 7.924, 14.715], [5.627, 6.18, 9.738], [6.736, 7.377, 5.429], [0.29, 6.77, 20.023], [4.384, 8.617, 5.392], [4.37, 9.854, 7.938], [8.675, 7.527, 10.496], [7.947, 3.217, 12.124], [9.539, 2.926, 11.978], [8.979, 3.137, 5.966], [0.274, 0.776, 15.594], [10.008, 3.449, 9.002], [4.951, 7.53, 12.069], [7.578, 4.748, 14.431], [3.692, 2.836, 25.19], [2.025, 6.724, 22.541], [8.936, 1.425, 24.704], [3.695, 1.464, 26.664], [1.945, 3.954, 24.887], [2.342, 0.787, 17.941], [0.194, 2.839, 25.185], [7.673, 9.862, 11.19], [5.46, 1.173, 22.597], [4.408, 4.268, 18.615], [5.441, 1.425, 24.704], [3.69, 6.724, 26.635], [0.925, 9.207, 18.828], [5.532, 7.81, 21.158], [1.222, 5.077, 21.739], [1.948, 9.21, 24.876], [5.501, 6.456, 22.608], [5.484, 10.387, 21.063], [7.193, 4.284, 26.708], [2.309, 1.99, 20.691], [3.69, 4.282, 26.71], [0.196, 8.094, 25.156], [5.441, 5.432, 26.273], [8.941, 3.951, 24.893], [6.553, 1.022, 13.022], [3.699, 9.52, 26.694], [8.946, 0.169, 26.281], [0.127, 8.745, 20.586], [5.441, 3.952, 24.898], [0.195, 4.284, 26.702], [7.196, 8.09, 25.16], [8.695, 1.596, 19.223], [0.192, 6.724, 26.628], [5.438, 6.679, 24.682], [3.62, 2.649, 22.982], [8.805, 6.613, 22.584], [5.45, 9.208, 24.878], [1.945, 6.684, 24.677], [3.597, 9.364, 19.258], [3.736, 5.317, 22.762], [7.19, 1.466, 26.665], [0.197, 9.521, 26.694], [0.195, 1.465, 26.655], [9.085, 1.109, 22.526], [3.697, 8.091, 25.157], [7.19, 6.724, 26.636], [7.299, 3.79, 21.357], [8.605, 6.664, 16.235], [0.301, 10.444, 22.134], [7.155, 2.614, 23.041], [8.937, 6.68, 24.678], [7.2, 9.521, 26.699], [7.245, 3.099, 19.215], [3.792, 7.814, 23.033], [3.54, 0.086, 22.587], [1.944, 5.432, 26.266], [6.862, 2.107, 16.166], [7.19, 2.838, 25.191], [0.206, 2.383, 23.099], [7.16, 9.188, 21.238], [8.943, 5.432, 26.268], [6.512, 4.792, 17.027], [7.185, 7.866, 23.043], [5.448, 0.17, 26.282], [1.949, 1.427, 24.702], [5.737, 2.972, 17.726], [8.945, 9.209, 24.876], [1.948, 0.17, 26.28], [7.292, 0.079, 22.779], [1.822, 1.246, 22.559], [3.91, 9.054, 21.22], [0.156, 1.323, 19.399], [5.396, 1.095, 18.516], [1.586, 2.393, 18.944], [7.216, 5.311, 22.791], [2.835, 3.004, 11.659], [4.853, 6.125, 18.935], [0.051, 5.597, 14.729], [0.36, 4.06, 19.411], [8.776, 7.935, 21.074], [8.696, 10.446, 20.55], [6.62, 8.847, 19.202], [9.871, 1.356, 11.886], [3.627, 1.108, 12.079], [8.196, 4.789, 16.198], [8.808, 2.446, 21.099], [2.748, 8.949, 16.83], [5.408, 2.658, 21.205], [8.588, 1.091, 15.986], [2.684, 2.888, 15.322], [4.217, 2.611, 16.298], [2.09, 6.722, 15.635], [1.284, 9.948, 14.807], [3.372, 6.459, 19.999], [0.185, 6.836, 16.218], [4.269, 6.806, 17.165], [8.659, 2.26, 14.386], [9.119, 5.104, 21.178], [7.713, 9.87, 13.128], [6.921, 2.849, 13.705], [5.553, 5.069, 20.98], [6.106, 9.129, 13.804], [10.434, 8.538, 15.443], [1.954, 8.423, 21.374], [9.338, 2.21, 17.283], [3.857, 3.909, 21.382], [6.056, 9.969, 17.863], [0.154, 7.49, 23.003]]}, "structure_after_r2SCAN": {"cell_angstrom": [10.5, 10.5, 32.0], "elements": "Si O Si Si Si O O Si O O Si O O O O O Si O Si O O O O Si O Si Si O O O O Si O O O Si Si Si O O O Si Si Si Si O Si O O O O O O Si O O Si O O O O O O O O O Si O O Si O O Hf Hf O O O O Hf O Hf O O O O O O O Hf O O O O Hf Hf O O O Hf Hf O O Hf Hf O O O Hf O O O O O O O Hf Hf O Hf O O O O O O O O Hf O Hf O Hf Hf O O Hf O Hf O Hf O Hf Hf O O Te O O Te O O O O O O Te Te O O O Te Te O O Te O Te O O O Te Te O O O O O Te Te O", "tags": "000101000001100001110101011000110100001110110110101011000011010011101011212221211122111211212222122122212211221122212211112211121211211221221111111111111111111111111111111111111111", "positions_angstrom": [[4.517, 4.554, 6.281], [3.075, 4.313, 6.975], [4.161, 9.939, 6.298], [3.604, 7.077, 16.105], [8.043, 7.101, 6.364], [4.364, 0.598, 10.311], [4.951, 3.144, 5.625], [3.866, 0.668, 8.779], [1.1, 3.578, 8.641], [8.564, 9.489, 8.73], [5.426, 1.963, 6.642], [2.006, 0.45, 11.437], [0.487, 9.784, 13.236], [9.339, 2.092, 8.37], [1.422, 2.11, 6.534], [8.844, 5.83, 5.768], [1.598, 0.598, 7.115], [7.214, 5.806, 11.796], [4.774, 8.354, 13.356], [2.598, 1.272, 14.269], [9.036, 8.365, 6.426], [2.035, 5.205, 12.612], [6.899, 2.22, 7.207], [2.53, 9.092, 18.276], [2.257, 0.732, 8.593], [3.335, 4.207, 12.473], [8.868, 9.04, 10.241], [7.51, 6.721, 7.862], [4.508, 1.939, 7.996], [8.569, 0.456, 6.473], [9.943, 5.887, 12.169], [8.572, 6.704, 11.879], [5.689, 4.797, 7.388], [9.825, 3.555, 10.56], [2.621, 10.382, 6.079], [6.006, 6.187, 8.16], [9.541, 4.578, 6.483], [8.461, 1.982, 6.988], [4.662, 4.893, 11.858], [7.913, -0.276, 17.873], [10.362, 9.522, 10.7], [9.264, 9.726, 7.262], [0.478, 5.088, 13.098], [0.349, 4.499, 20.533], [1.624, 3.633, 7.088], [3.696, 9.464, 12.912], [0.503, 0.03, 11.78], [5.227, 0.574, 5.827], [3.767, 3.788, 14.03], [0.638, 4.596, 6.224], [0.115, 3.512, 13.034], [5.017, 7.252, 7.44], [8.421, 7.819, 13.026], [5.67, 6.067, 11.358], [9.304, 4.631, 8.117], [4.519, 5.859, 5.29], [5.155, 7.275, 5.813], [0.322, 10.137, 7.307], [4.278, 7.575, 14.713], [5.666, 6.137, 9.739], [6.736, 7.377, 5.429], [0.522, 6.048, 20.092], [4.384, 8.617, 5.392], [4.37, 9.854, 7.938], [8.78, 7.441, 10.437], [8.026, 3.074, 12.244], [9.599, 2.824, 11.975], [8.979, 3.137, 5.966], [0.378, 0.56, 15.712], [10.008, 3.449, 9.002], [5.102, 7.4, 12.082], [7.706, 4.511, 14.593], [3.885, 2.01, 25.221], [2.211, 5.973, 22.568], [9.128, 0.599, 24.735], [3.887, 0.638, 26.695], [2.138, 3.128, 24.918], [2.477, 0.164, 17.888], [0.386, 2.014, 25.216], [7.718, 9.728, 11.205], [5.615, 0.384, 22.627], [4.584, 3.854, 18.568], [5.634, 0.6, 24.735], [3.883, 5.898, 26.666], [1.122, 8.549, 18.873], [5.807, 7.09, 21.176], [1.451, 4.316, 21.747], [2.14, 8.385, 24.907], [5.701, 5.723, 22.625], [5.64, 9.66, 21.079], [7.386, 3.458, 26.739], [2.404, 1.2, 20.701], [3.882, 3.456, 26.741], [0.389, 7.268, 25.187], [5.634, 4.606, 26.304], [9.134, 3.125, 24.924], [6.664, 0.864, 13.037], [3.892, 8.694, 26.725], [9.138, -0.656, 26.312], [0.347, 8.024, 20.621], [5.634, 3.126, 24.929], [0.388, 3.458, 26.734], [7.388, 7.265, 25.191], [8.848, 1.021, 19.229], [0.385, 5.898, 26.659], [5.631, 5.853, 24.713], [3.77, 1.873, 22.998], [8.988, 5.902, 22.61], [5.643, 8.383, 24.91], [2.138, 5.858, 24.708], [3.772, 8.841, 19.269], [3.928, 4.535, 22.79], [7.383, 0.64, 26.696], [0.39, 8.696, 26.725], [0.388, 0.639, 26.686], [9.228, 0.41, 22.523], [3.89, 7.266, 25.188], [7.383, 5.898, 26.667], [7.479, 3.077, 21.407], [8.848, 6.382, 16.393], [0.443, 9.694, 22.1], [7.395, 1.821, 23.066], [9.13, 5.854, 24.709], [7.392, 8.695, 26.73], [7.358, 2.493, 19.31], [3.997, 7.022, 23.038], [3.712, -0.706, 22.586], [2.137, 4.606, 26.297], [6.921, 1.673, 16.109], [7.383, 2.012, 25.222], [0.392, 1.583, 23.137], [7.36, 8.514, 21.2], [9.135, 4.606, 26.3], [6.893, 4.325, 17.227], [7.376, 7.1, 23.085], [5.641, -0.656, 26.314], [2.142, 0.602, 24.733], [5.936, 2.522, 17.728], [9.138, 8.383, 24.908], [2.141, -0.656, 26.311], [7.461, -0.691, 22.8], [1.999, 0.441, 22.57], [4.105, 8.249, 21.157], [0.296, 0.668, 19.234], [5.483, 0.647, 18.496], [1.778, 1.714, 18.958], [7.41, 4.569, 22.828], [3.024, 2.845, 11.674], [5.131, 5.646, 18.932], [0.183, 5.489, 14.661], [0.514, 3.348, 19.433], [8.985, 7.27, 21.114], [8.807, 9.846, 20.535], [6.715, 8.317, 19.159], [9.976, 1.266, 11.868], [3.714, 0.959, 12.083], [8.5, 4.516, 16.272], [9.032, 1.801, 21.12], [2.893, 8.363, 16.848], [5.598, 1.949, 21.318], [8.712, 0.76, 15.961], [2.833, 2.801, 15.364], [4.355, 2.338, 16.269], [2.377, 6.101, 15.718], [1.488, 9.866, 14.851], [3.682, 6.123, 20.019], [0.46, 6.603, 16.196], [4.625, 6.391, 17.16], [8.788, 2.025, 14.47], [9.319, 4.415, 21.215], [7.794, 9.706, 13.131], [7.03, 2.633, 13.818], [5.7, 4.349, 21.018], [6.202, 8.978, 13.854], [10.772, 8.276, 15.376], [2.136, 7.712, 21.455], [9.316, 1.854, 17.339], [4.049, 3.157, 21.429], [6.138, 9.503, 17.872], [0.348, 6.714, 23.046]]}, "run_times": ["melt and quench of 2 cells with the learned potential PET-MAD, 64 runs (180 atoms): 2,871 to 10,060 s each on 4 vCPUs (AMD EPYC, Intel Xeon).", "r²SCAN relaxation, 128 runs (180 atoms): 181 to 1,734 s each on 16 vCPUs (AMD EPYC, Intel Xeon).", "HSE06 single point, 4 runs (180 atoms): 1,315 to 2,470 s each on 16 vCPUs (Intel Xeon)."]}